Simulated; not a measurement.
{"formula": "HfCo8Zn3", "space_group": "P3m1", "property": "relaxed structure and formation energy", "method": {"name": "r²SCAN", "program": "dft", "known_error": "On magnetic metals in our tests, it missed measured formation enthalpies by 0.08 eV per atom and volumes by 2% on average. Its competing phases and elements may have used any of our builds. Put on one zero, their energies agreed within 0.13 meV per atom in nine of ten, but about one magnetic run in fifty ended in another state."}, "notes": ["A learned potential took the relaxation's first steps, and DFT finished it. No distortion of lower symmetry was looked for, except any that an order of spins or orbitals brings, so the crystal may be unstable against one.", "The values with spin–orbit coupling rest on a further run, with no atom moved and the spins started along c. All the others leave it out.", "The hull is built from a list of measured and predicted phases of these elements, in the same method. Most of those were relaxed by a learned potential and then loosely by DFT, which in a few left the potential's cell as it was.", "In our tests the cohesive energies of 22 transition metals missed by 0.4 eV per atom on average, and a compound carries its elements' errors in proportion.", "The states at the Fermi level are averaged over about 0.1 eV.", "A label such as Co1 counts that element's sites, in the structure's order.", "The formation energy is relative to hcp Hf, ferromagnetic fcc Co (lower in r²SCAN than its usual form) and hcp Zn.", "Our list of phases has no other structure of this formula, so none was compared.", "r²SCAN puts the magnetic metals Cr, Fe and Co too low in energy beside many of their compounds, so one that has been made can seem unstable, most of all where that element is among its competing phases. In our tests, the formation energies of CoSb, Co₂P, Zr₂Co, HfCo₂, FeGe, FeSi and Cr₃Si lay about 0.1 to 0.2 eV per atom above measured ones, but those of Pt's alloys with Cr or Fe (CrPt₃, FePt, FePt₃ and Fe₃Pt) lay about as far below.", "r²SCAN can give a metal moments that are too large, or that the real one lacks, and can choose the wrong order."], "values": {"formation_energy_eV_per_atom": -0.03, "energy_above_hull_meV_per_atom": 83, "cohesive_energy_eV_per_atom": 4.08, "band_gap_eV": 0.0, "states_at_fermi_level_per_eV_per_atom": 0.83, "unenhanced_sommerfeld_coefficient_mJ_per_K2_per_mol_of_atoms": 1.96, "density_g_per_cm3": 9.38, "volume_Å3_per_atom": 12.48, "magnetic_order": "ferromagnetic", "kind_of_order_is_decided_in_this_method": true, "net_moment_μB_per_formula_unit": 12.49, "formation_energy_with_spin_orbit_eV_per_atom": -0.032, "band_gap_with_spin_orbit_eV": 0.0, "states_at_fermi_level_with_spin_orbit_per_eV_per_atom": 0.83, "dimensions_of_bonding": 3, "is_polar": true, "nearest_neighbours_Å": {"Co–Co": 2.3, "Co–Zn": 2.68, "Hf–Co": 2.78}, "neighbours": {"Hf": "12 Co (9 at 2.78 and 3 at 2.80 Å) and 4 Zn (1 at 2.92 and 3 at 2.94 Å)", "Co1": "6 Co (3 at 2.39 and 3 at 2.41 Å), 3 Hf at 2.78 Å and 3 Zn at 2.79 Å [icosahedron]", "Co2": "6 Co (3 at 2.34 and 3 at 2.38 Å) and 6 Zn (3 at 2.76 and 3 at 2.78 Å) [icosahedron]", "Co3": "6 Co at 2.33 to 2.41 Å, 5 Zn (1 at 2.68, 2 at 2.75 and 2 at 2.77 Å) and 1 Hf at 2.80 Å [icosahedron]", "Co4": "6 Co at 2.30 to 2.44 Å, 4 Zn (1 at 2.71, 2 at 2.79 and 1 at 2.84 Å) and 2 Hf at 2.78 Å [icosahedron]", "Zn1": "12 Co (3 at 2.68, 3 at 2.76 and 6 at 2.79 Å), 3 Zn at 2.87 Å and 1 Hf at 2.92 Å", "Zn2": "12 Co (6 at 2.75, 3 at 2.79 and 3 at 2.84 Å), 1 Zn at 2.83 Å and 3 Hf at 2.94 Å", "Zn3": "12 Co (3 at 2.71, 6 at 2.77 and 3 at 2.78 Å) and 4 Zn (1 at 2.83 and 3 at 2.87 Å)"}, "lowest_mixture_of_other_formulas": [{"formula": "Co2Zn3", "space_group": "P4_132", "share_of_atoms": 0.417, "formation_energy_eV_per_atom": -0.069, "structure_is_from": "our own calculations"}, {"formula": "Hf6Co23", "space_group": "Fm-3m", "share_of_atoms": 0.403, "formation_energy_eV_per_atom": -0.211, "structure_is_from": "the Materials Project"}, {"formula": "Co", "share_of_atoms": 0.181}], "energy_above_that_mixture_meV_per_atom": 83}, "structure": {"cell": {"a": 4.738, "c": 7.703}, "sites": [["Hf", "1a", 0, 0, 0], ["Co", "1b", "1/3", "2/3", 0.067], ["Co", "1b", "1/3", "2/3", 0.5698], ["Co", "3d", 0.1636, 0.8364, 0.3192], ["Co", "3d", 0.5046, 0.4954, 0.8121], ["Zn", "1a", 0, 0, 0.6205], ["Zn", "1c", "2/3", "1/3", 0.1384], ["Zn", "1c", "2/3", "1/3", 0.5059]], "relaxed_in": "r²SCAN", "before_relaxation": {"source": "a calculated one from the Alexandria database", "space_group": "P3m1", "cell": {"a": 4.748, "c": 7.739}, "sites": [["Hf", "1a", 0, 0, 0], ["Co", "1b", "1/3", "2/3", 0.0714], ["Co", "1b", "1/3", "2/3", 0.5737], ["Co", "3d", 0.1625, 0.8375, 0.322], ["Co", "3d", 0.5051, 0.4949, 0.817], ["Zn", "1a", 0, 0, 0.6247], ["Zn", "1c", "2/3", "1/3", 0.1429], ["Zn", "1c", "2/3", "1/3", 0.5077]]}}, "run_times": {"relaxation_and_ground_state": ["The learned potential PET-OMat, first guess at the structure, which DFT may not use (12 atoms): 8 s on 4 vCPUs (Intel Xeon).", "r²SCAN single point, 3 runs (12 atoms, spin-polarised): from 2.3 min (75 k-points) to 4.9 min (288 k-points, light settings) on 4 vCPUs (Intel Xeon), summing to 9.7 min.", "r²SCAN relaxation, 3 runs (spin-polarised): from 22 s (24 atoms, 144 k-points, 6 steps) to 26 s (12 atoms, 288 k-points, 5 steps) on 16 vCPUs, summing to 70 s.", "r²SCAN single point, 8 runs (12 atoms, 288 k-points, light settings): from 42 s to 2.0 min (spin-polarised) on 4 vCPUs (Intel Xeon), summing to 8.9 min.", "r²SCAN single point, 13 runs (spin-polarised): from 10 s to 2.4 min (both of those: 24 atoms, 144 k-points, light settings) on 16 vCPUs, summing to 9.1 min.", "r²SCAN single point with band energies (12 atoms, 864 k-points, bands at 190 k-points, spin-polarised): 33 s on 16 vCPUs (AMD EPYC).", "r²SCAN single point with density of states (12 atoms, 144 k-points, 1,152-point k-mesh for the density of states, spin-polarised): 52 s on 16 vCPUs (Intel Xeon).", "r²SCAN+SOC single point with density of states (12 atoms, 144 k-points, 1,152-point k-mesh for the density of states): 2.0 min on 16 vCPUs (Intel Xeon).", "Together these used 4.9 vCPU-hours."]}}